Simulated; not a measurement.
{"formula": "AgMg2GaTe4", "space_group": "I-42m", "property": "point defect", "of": {"defect": "Al on Mg's site"}, "method": {"name": "r²SCAN+rVV10 supercell at one k-point, searched from several starting structures in PBEsol, corrected for its size, and set against HSE06's band edges", "program": "VASP 6.6.1, with our DFT code for the band edges and the permittivity, and pydefect 0.10.1 for the correction", "known_error": "Twenty donors' levels were 0.15 eV from measured ones on average, but the seven deeper than 0.1 eV were 0.4 off and the worst 1.4; formation energies were 0.5 eV off for Schottky and Frenkel pairs, nearly all in halides, and a like calculation of neutral oxygen vacancies was 0.8 eV off."}, "notes": ["Charges from +1 to −3 were calculated, in a supercell of 48 atoms whose images lie 11.9 Å apart. There, at one mean-value k-point, away from Γ, VASP relaxed 19 defect structures with PBEsol, and then, with r²SCAN+rVV10, the best at each charge that the defect held. A relaxation stops, often at its first step in the second functional, once it is predicted to gain under 4 meV more in the first or 8 meV in the second, and that gain is counted. One that runs out of steps may have up to 50 meV left. The size correction (after Kumagai and Oba) uses a static permittivity of 8.9.", "Only the nearest neighbours are listed, so longer bonds may be left out.", "The remaining notes are on the crystal's structure and ground state.", "r²SCAN+rVV10 puts Cu's and Ag's filled d levels too high, so such a compound's gap is typically 0.6 to 1.1 eV too narrow, and can close.", "With spin–orbit coupling a gap in r²SCAN+rVV10 is usually too narrow, so it needn't be nearer the real one than the gap without."], "caution": "Some of these results are doubtful; see the notes after them.", "structure": {"cell": {"a": 6.403, "c": 12.398}, "sites": [["Ag", "2a", 0, 0, 0], ["Mg", "4d", 0, 0.5, 0.25], ["Ga", "2b", 0, 0, 0.5], ["Te", "8i", 0.2383, 0.2383, 0.3792]], "relaxed_in": "r²SCAN+rVV10", "starting_structure": "a calculated one from the Alexandria database"}, "values": {"host_band_gap_eV": 2.18, "stable_charges": null, "transition_levels": [{"charges": "+1/0", "above_valence_band_eV": null, "below_conduction_band_eV": null}, {"charges": "0/-1", "above_valence_band_eV": null, "below_conduction_band_eV": null}], "formation_energy_with_fermi_level_at_valence_band_top_eV": {"+1": -0.75, "0": null, "-1": 3.13, "-3": 8.44}, "formation_energy_with_fermi_level_in_mid_gap_eV": null, "growth_for_these_energies": {"favours_the_defect": "most", "chemical_potentials_from_elements_at_0_K_eV": {"Al": -0.93, "Mg": -1.78}, "in_equilibrium_with": ["the phases into which the crystal would decompose, in its place", "solid MgTe from the Materials Project", "solid AgGaTe₂ from the Materials Project", "solid GaTe from the Materials Project", "solid Ag₂GaAlTe₄ from OQMD"]}, "unpaired_electrons": {"+1": 0, "0": 1, "-1": 0}}, "ground_state": {"method": "r²SCAN+rVV10", "program": "our DFT code", "energy_above_hull_meV_per_atom": 15, "magnetic_order": "none"}, "notes_on_the_results": {"notes": ["Aligned by the mean electrostatic potential, HSE06's valence-band top lies 0.29 eV below r²SCAN+rVV10's, and its conduction-band bottom 0.16 eV above r²SCAN+rVV10's, whose gap is 1.73 eV with the supercell's settings. These values leave out spin–orbit coupling, which narrows the ground state's gap by 0.20 eV. Unless it is said below, a deep level stays put while those edges move, so its depth changes by that edge's shift.", "The charges' crossing (+1/−1) lies 1.94 eV above the valence-band top.", "At a charge of +1, it has 4 Te at 2.65 Å, where Mg had 4 Te at 2.78 Å. At a charge of −1, it has 4 Te at 2.57 to 2.67 Å, where Mg had 4 Te at 2.78 Å, and one Ga atom has moved 2.1 Å off its site. At a charge of 0 the defect has the localised electron. 35% of its orbital is on one Ga, with 44% in all on four Te nearby. The Ga's 4 bonds to Te, of 2.62 to 2.70 Å, lengthen by between 0.11 and 0.15 Å.", "These energies put the crystal 15 meV per atom above its competing phases of other formulas, which is within the functional's error, so it is taken as level with them, which narrows the chemical potentials' range or fixes them.", "The following capture's numbers are only for information, and aren't settled, since the energy of one of its two charges isn't. At a charge of 0 the defect can capture a hole from the valence-band top, which frees 1.82 eV. The atoms then move, by 5.1 amu^½ Å in mass-weighted distance, and give 0.39 eV to phonons, so the emission peaks at 1.43 eV. Of that relaxation, 0.06 eV is the correction for the cell's size, mostly for the ions' polarisation beyond it. The motion and its forces are only those within the cell. By the forces that set off that motion, the phonons' mean energy is 18 meV, and so the Huang–Rhys factor is 22. That makes the band 0.20 eV wide at half its height in the cold, and 0.34 eV at 300 K. The two states' parabolas cross 1.3 eV up, which is the classical barrier to capture without light. Any error in HSE06's gap passes into these energies.", "At a charge of −3 at least one starting structure didn't settle, or rearranged the whole cell, and is left out. At a charge of −1 the extra electrons spread widely from each of the search's usual starting structures that settled in PBEsol, whose conduction band lies too low. So three distorted starting structures were relaxed again at a k-point where that band lies 0.17 eV higher. The lowest structure that kept those electrons localised was relaxed in r²SCAN+rVV10 at the usual k-point, and kept them there too.", "At a charge of 0 the electron is loosely trapped. In our tests such ones came out up to 1.1 eV deeper than in HSE06, so that charge's energy and levels aren't settled. That charge may be the lowest in mid-gap, so the energy there isn't settled.", "These numbers aren't settled, and are only for information. The charges that came out stable are +1, 0 and −1. With the Fermi level at the valence-band top, the formation energy came out at 1.07 eV at a charge of 0. A localised carrier's energy is from an orbital of the distorted cell without it, and moves with its band edge from r²SCAN to HSE06. Counted from the valence-band top, the runs put the level (+1/0) at 1.82 eV and the level (0/−1) at 2.07 eV. In mid-gap the formation energy came out at 0.34 eV.", "With the Fermi level less than 0.75 eV above the valence-band top its energy is below zero, so it would form until it had pushed the Fermi level back."]}, "run_times": {"this_property": ["Our DFT code, r²SCAN single point, 2 runs (8 atoms): 10 s (36 k-points) and 12 s (147 k-points) on 4 vCPUs (AMD EPYC).", "Our DFT code, r²SCAN single point with band energies, 3 runs (8 atoms): from 8 s (36 k-points, bands at 3 k-points) to 14 s (36 k-points, bands at 39 k-points) on 4 vCPUs (AMD EPYC), summing to 35 s.", "Our DFT code, HSE06 single point with band energies (8 atoms, 75 k-points, bands at 2 k-points): 93 s on 16 vCPUs (AMD EPYC).", "Our DFT code, r²SCAN DFPT Γ-point phonons, permittivity and Born charges with their ground state (8 atoms, 75 k-points, 7×7×7 k-mesh for the density and further k-points of its own for the field's response): 78 s on 16 vCPUs (AMD EPYC).", "pydefect, finite-size charge corrections, 27 runs: 2 to 3 s each on 4 vCPUs, summing to 62 s.", "Its runs, timed or not, include those on the perfect crystal, and any on an element, but not those behind its hull of competing phases."]}}